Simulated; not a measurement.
{"formula": "Ta2CSe2", "space_group": "P-3m1", "property": "relaxed structure and formation energy", "method": {"name": "r²SCAN+rVV10", "program": "dft", "known_error": "On layered crystals in our tests, it missed measured formation enthalpies by 0.08 eV per atom and volumes by 1.9% on average. Its competing phases and elements may have used one too. Put on one zero, their energies agreed within 0.13 meV per atom in nine of ten, but about one magnetic run in fifty ended in another state."}, "notes": ["A learned potential took the relaxation's first steps, and DFT finished it. No distortion of lower symmetry was looked for, except any that an order of spins or orbitals brings, so the crystal may be unstable against one.", "The values with spin–orbit coupling rest on a further run, with no atom moved. All the others leave it out.", "The hull is built from a list of measured and predicted phases of these elements, in the same method. Most of those were relaxed by a learned potential and then loosely by DFT, which in a few left the potential's cell as it was.", "In our tests the cohesive energies of 22 transition metals missed by 0.4 eV per atom on average, and a compound carries its elements' errors in proportion.", "The states at the Fermi level are averaged over about 0.1 eV.", "The formation energy is relative to bcc Ta, graphite and trigonal Se."], "caution": "Some of these results are doubtful; see the notes after them.", "values": {"formation_energy_eV_per_atom": -0.919, "energy_above_hull_meV_per_atom": 0, "cohesive_energy_eV_per_atom": 6.88, "band_gap_eV": 0.0, "states_at_fermi_level_per_eV_per_atom": 0.16, "unenhanced_sommerfeld_coefficient_mJ_per_K2_per_mol_of_atoms": 0.39, "density_g_per_cm3": 10.22, "volume_Å3_per_atom": 17.27, "magnetic_order": "none", "formation_energy_with_spin_orbit_eV_per_atom": -0.914, "band_gap_with_spin_orbit_eV": 0.0, "states_at_fermi_level_with_spin_orbit_per_eV_per_atom": 0.17, "dimensions_of_bonding": 2, "is_polar": false, "nearest_neighbours_Å": {"Ta–C": 2.23, "Ta–Se": 2.61}, "neighbours": {"Ta": "3 C at 2.23 Å, 3 Se at 2.61 Å and 3 Ta at 2.99 Å [TaC₃Se₃ octahedron, angles 79 to 96°]", "C": "6 Ta at 2.23 Å", "Se": "3 Ta at 2.61 Å"}, "lowest_mixture_of_other_formulas": [{"formula": "TaSe2", "space_group": "P6_3/mmc", "share_of_atoms": 0.6, "formation_energy_eV_per_atom": -0.938, "structure_is_from": "the Materials Project"}, {"formula": "TaC", "space_group": "Fm-3m", "share_of_atoms": 0.4, "formation_energy_eV_per_atom": -0.721, "structure_is_from": "the Materials Project"}], "energy_above_that_mixture_meV_per_atom": -68}, "structure": {"cell": {"a": 3.32, "c": 9.048}, "sites": [["Ta", "2d", "1/3", "2/3", 0.1269], ["C", "1a", 0, 0, 0], ["Se", "2d", "1/3", "2/3", 0.6772]], "relaxed_in": "r²SCAN+rVV10", "before_relaxation": {"source": "a calculated one from the Open Quantum Materials Database", "space_group": "P-3m1", "cell": {"a": 3.335, "c": 9.847}, "sites": [["Ta", "2d", "1/3", "2/3", 0.1174], ["C", "1a", 0, 0, 0], ["Se", "2d", "1/3", "2/3", 0.7001]]}}, "notes_on_the_results": {"notes": ["Through its 3 C and 3 Se, Ta shares edges with 9 Ta, and corners with 3 Ta (Ta–C–Ta 180°).", "The strongest bonds, judged by their lengths, form layers, and the shortest contact between those is Se–Se at 3.74 Å.", "Another structure of this formula, one built by analogy with a form of Ta₂CS₂, in space group R-3m, lies 4 meV per atom above the crystal, which counts as a tie, and has nearly the same volume.", "The relaxed crystal is itself among the listed phases, one built by analogy with a form of Ta₂CS₂.", "No lower state came from starting with parallel spins.", "Its electrons could fill whole bands, but these overlap the next by at least 1.01 eV."]}, "run_times": {"relaxation_and_ground_state": ["The learned potential PET-MAD, first guess at the structure, which DFT may not use (5 atoms): 10 s on 4 vCPUs (AMD EPYC).", "r²SCAN+rVV10 single point, 4 runs (5 atoms): from 6 s (144 k-points, spin-polarised) to 10 s (432 k-points, spin-polarised, light settings) on 4 vCPUs (AMD EPYC), summing to 31 s.", "r²SCAN+rVV10 relaxation (5 atoms, 484 k-points, 7 steps): 21 s on 4 vCPUs (AMD EPYC).", "r²SCAN+rVV10 relaxation (5 atoms, 1,125 k-points, 6 steps): 11 s on 16 vCPUs (AMD EPYC).", "r²SCAN+rVV10 single point with band energies (5 atoms, 576 k-points, bands at 323 k-points): 8 s on 16 vCPUs (AMD EPYC).", "r²SCAN+rVV10 single point with density of states (5 atoms, 243 k-points, 1,944-point k-mesh for the density of states): 11 s on 4 vCPUs (AMD EPYC).", "r²SCAN+rVV10+SOC single point with density of states (5 atoms, 243 k-points, 1,944-point k-mesh for the density of states): 12 s on 16 vCPUs (AMD EPYC).", "Together these used 13 vCPU-minutes."]}}